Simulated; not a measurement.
{"formula": "Tl2MnSnSe4", "space_group": "I-42m", "property": "magnetocrystalline anisotropy and orbital moments", "method": {"name": "r²SCAN with spin–orbit coupling, in the projected form, by second variation", "program": "dft", "known_error": "On insulators with first-row d³ or high-spin d⁵ ions in our tests, it missed the measured anisotropy by up to 0.35 meV per magnetic atom. On eight of those in the DFT code, second variation missed by up to 0.13 meV, which was half of that crystal's measured value, and gave the wrong sign for one with a tiny anisotropy. r²SCAN has no unique form for spins that can tilt. On 60 random magnets with small cells, in the DFT code but with older PAW data and coarser k-meshes, the spin–orbit part in its multicollinear form, which we trust less, differed from the projected form's by a median of 21%, and had the other sign for 6. In the projected form, second variation came within 10% of self-consistent runs for 56 of the 58 of those that had both."}, "notes": ["These values belong to the calculated collinear order, which may well not be the real one, and another order would have others.", "In the calculated order, spins are opposed in half of the Mn–Mn pairs at 6.61 Å and in all at 6.71 Å. The real crystal's pattern can be another.", "With so heavy an element, second variation can be a third off a self-consistent result.", "The anisotropy is for 0 K, and includes the dipolar energy. We haven't tested the orbital moments against measurements.", "The remaining notes are on the crystal's structure and ground state.", "Without a U, the gap in r²SCAN+rVV10 of a compound with moments on an open d shell can be several times too narrow.", "With spin–orbit coupling a gap in r²SCAN+rVV10 is usually too narrow, so it needn't be nearer the real one than the gap without.", "r²SCAN+rVV10 can choose the wrong magnetic order, or give one to a crystal that really has none."], "caution": "The crystal's structure or ground state is in some doubt; see the notes after the results.", "values": {"anisotropy_constant_MJ_per_m3": 0.018, "anisotropy_energy_meV_per_magnetic_atom": 0.024, "easy_axis": "a", "hard_axis": "[0 0.08 1]", "direction_is_clear_of_the_known_error": false, "orbital_moments_μB": {"spins along a": {"Mn": 0.015}, "spins along [0 1 −0.12]": {"Mn": 0.015}}}, "structure": {"cell": {"a": 8.057, "c": 6.711}, "sites": [["Tl", "4c", 0, 0.5, 0], ["Mn", "2a", 0, 0, 0], ["Sn", "2b", 0, 0, 0.5], ["Se", "8i", 0.1702, 0.1702, 0.253]], "relaxed_in": "r²SCAN+rVV10", "starting_structure": "a calculated one, made by putting other elements into a structure from the Materials Project or the Crystallography Open Database and relaxing it with the learned potential PET-OMat"}, "ground_state": {"method": "r²SCAN+rVV10", "program": "dft", "energy_above_hull_meV_per_atom": 0, "magnetic_order": "antiferromagnetic"}, "notes_on_the_results": {"notes": ["Spin–orbit coupling is added to the collinear state by second variation. In r²SCAN the spin moments within atomic spheres are Mn ±4.32 μB. Without spin–orbit coupling, and on a rough k-mesh, the gap is about 0.9 eV.", "The easiest direction comes out as a. Spins along [0 1 −0.12] cost 0.0245 meV per magnetic atom more, and along [0 0.08 1], the hardest, 0.0503. The barrier between the first two is K = 0.0180 MJ/m³, to within about 0.0005 from the k-points and their smearing. K is less than semilocal functionals usually miss by in an insulator, so which direction is easier isn't settled. The order has less symmetry than the crystal, and this is for the domain whose spins are reversed by the shortest step along [111] and kept by that along [1 1 −1].", "In meV per magnetic atom, the energy along [0 1 −0.12] less that along a is made of +0.0199 from spin–orbit coupling in second variation and +0.0046 from the dipolar fields between the atoms (without a sample's shape). Half the change in each element's spin–orbit energy is Tl +0.0128, Mn −0.0003, Sn +0.0002, Se +0.0080. That splits what two elements cause together equally between them, and would add up to the first part if second order were exact.", "Orbital moments are means over a site's atoms, projected on orthogonalised (Löwdin) atomic orbitals, in second variation, and positive where parallel to the atom's spin.", "The dipolar part is summed over the spin density of the run without spin–orbit coupling. It leaves out each atom's field on itself, taking an atom to be all the points that lie nearest to it. With touching spheres as the atoms, it would be +0.0047 meV per magnetic atom, in place of +0.0046.", "In its projected form, r²SCAN sees the spin density only along the direction that is being tested, so a tilt of the spins away from that direction has no exchange field.", "The finest k-mesh has 256 points, with a smearing of 0.05 eV. The directions are compared by their free energies at that smearing. The PAW data and the cutoff, of 528 eV, are the defaults of the DFT code.", "The remaining notes are on the crystal's structure and ground state.", "In its magnetic order, a distortion shifts atoms by up to 0.01 Å, which is averaged out in the structure that is given."]}, "run_times": {"this_property": ["r²SCAN single point (16 atoms, 32 k-points, spin-polarised): 16 s on 8 vCPUs (Intel Xeon).", "NumPy and SciPy, dipolar sum over the spin density: 6 s on 8 vCPUs (Intel Xeon).", "r²SCAN single point with force-theorem magnetic anisotropy, continued from the converged state, 2 runs (16 atoms, 32 k-points, spin-polarised): 73 s and 4.0 min (256-point k-mesh for the non-self-consistent bands) on 8 vCPUs (Intel Xeon).", "Together these used 45 vCPU-minutes."]}}